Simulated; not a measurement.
{"formula": "ZrCoSn", "space_group": "P-62m", "property": "Mössbauer parameters", "of": {"nucleus": "119Sn"}, "method": {"name": "r²SCAN", "program": "dft", "known_error": "In our tests its isomer shifts missed 27 measured ones by 0.12 mm/s on average, and its splittings were typically a quarter off, and too large for tin(II)."}, "notes": ["The parameters are for atoms at rest. Velocities are for the γ ray of 23.87 keV. The splitting has the sign of eQVzz, for the excited level's tabulated quadrupole moment Q of −132 mb (Stone, IAEA, INDC(NDS)-0833, 2021).", "The hyperfine field rests on the calculated magnetic order, leaves out its orbital and dipolar parts, and isn't given as a value. At Sb in Pd₂MnSb it was 15% too large (Phys. Rev. C 13, OSTI 7362589).", "The isomer shift is against CaSnO₃ or SnO₂, from the density at the nucleus by a straight line that is fitted to the measured shifts of 27 sites. How well it ranks similar crystals hasn't been tested.", "Spin–orbit coupling is left out, which can move the gradients at and beside Sn. In our tests it moved some heavy elements' by next to nothing, and Bi's in Bi₂Se₃ by over half.", "The gradients are those of the magnetic state, whose order, uneven filling of the orbitals or slight distortion can give a site a gradient or an asymmetry that the structure's symmetry forbids.", "The remaining notes are on the crystal's structure and ground state.", "r²SCAN puts the magnetic metals Cr, Fe and Co too low in energy beside many of their compounds, so one that has been made can seem unstable, most of all where that element is among its competing phases.", "r²SCAN can give a metal moments that are too large, or that the real one lacks, and can choose the wrong order."], "structure": {"cell": {"a": 7.137, "c": 3.597}, "sites": [["Zr", "3f", 0.3944, 0, 0], ["Co", "1a", 0, 0, 0], ["Co", "2d", "1/3", "2/3", 0.5], ["Sn", "3g", 0.7359, 0, 0.5]], "relaxed_in": "r²SCAN", "starting_structure": "a measured one from the Crystallography Open Database"}, "values": {"sites": {"Sn": {"isomer_shift_mm_per_s": 1.51, "quadrupole_splitting_mm_per_s": 0.37, "Vzz_1e21_V_per_m2": -4.45, "asymmetry": 0.1, "Vzz_axis": "at right angles to c", "contact_hyperfine_field_T": null}}}, "ground_state": {"method": "r²SCAN", "program": "dft", "energy_above_hull_meV_per_atom": 20, "magnetic_order": "antiferromagnetic"}, "notes_on_the_results": {"notes": ["At Sn the calculation gives a contact hyperfine field of zero.", "By Löwdin's projections, Sn's valence shell holds 1.32 s and 3.11 p electrons, of which the p orbital along the axis of Vzz holds 1.09 electrons, and the two across it 1.01 each on average. These counts move charge from anions to cations, so they compare only between sites with like neighbours, and to about 0.03 electron. In our tests an imbalance of under 0.2 electron followed the gradient poorly. In a few test crystals an s electron was worth about +3.6 mm/s of shift, and a p electron −0.4."]}, "run_times": {"this_property": ["r²SCAN single point with electric field gradients, 2 runs (9 atoms, spin-polarised): 58 s (1,458 k-points) and 2.3 min (3,312 k-points) on 16 vCPUs (AMD EPYC).", "r²SCAN single point (9 atoms, 686 k-points, spin-polarised): 32 s on 16 vCPUs (AMD EPYC).", "Together these used 61 vCPU-minutes."]}}